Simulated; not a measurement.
{"formula": "Tl2YInBr6", "space_group": "R3", "property": "effective masses", "method": {"name": "r²SCAN+rVV10 without spin–orbit coupling or phonons, as the bare bands' conductivity masses, averaged over each edge's carriers at 300 K", "program": "The DFT code and BoltzTraP2 26.3.1", "known_error": "Without spin–orbit coupling, masses in compounds of Tl, Pb, Bi, Po or At can be far off, and in our tests on two lead chalcogenides were about four times the measured ones or more."}, "notes": ["A carrier's mass is the harmonic mean over directions.", "The distance to the next band is the least at one k-point, among the states within 0.1 eV of the edge.", "Spin–orbit coupling on its heavy atoms can change the masses markedly.", "Coordinates of k are in the reciprocal axes of the conventional cell.", "The remaining notes are on the crystal's structure and ground state.", "The gap of a halide in r²SCAN+rVV10 is typically 25 to 35% too narrow, by our tests.", "With spin–orbit coupling a gap in r²SCAN+rVV10 is usually too narrow, so it needn't be nearer the real one than the gap without."], "caution": "The crystal's structure or ground state is in some doubt; see the notes after the results.", "values": {"electron_mass_mₑ": 1.6, "electron_masses_by_direction_mₑ": {"in the ab plane": 3.3, "along c": 0.78}, "electron_density_of_states_mass_mₑ": 4.6, "effective_density_of_conduction_states_at_300_K_per_cm3": 2.5e+20, "conduction_bottom_at": "near k = (0.3, −0.15, 1.44)", "distance_to_the_next_conduction_band_eV": 0.51, "hole_mass_mₑ": 1.5, "hole_masses_by_direction_mₑ": {"in the ab plane": 1.1, "along c": 8.1}, "hole_density_of_states_mass_mₑ": 1.8, "effective_density_of_valence_states_at_300_K_per_cm3": 6.2e+19, "valence_top_at": "zone-boundary point k = (0, 0, 1.5)", "distance_to_the_next_valence_band_eV": 0.92}, "structure": {"cell": {"a": 8.26, "c": 17.996}, "sites": [["Tl", "3a", 0, 0, 0], ["Tl", "3a", 0, 0, 0.4738], ["Y", "3a", 0, 0, 0.7107], ["In", "3a", 0, 0, 0.229], ["Br", "9b", 0.021, 0.4104, 0.4575], ["Br", "9b", 0.0734, 0.6777, 0.2807]], "relaxed_in": "r²SCAN+rVV10", "starting_structure": "a calculated one from the Alexandria database"}, "ground_state": {"method": "r²SCAN+rVV10", "program": "dft", "energy_above_hull_meV_per_atom": 63, "magnetic_order": "none"}, "notes_on_the_results": {"notes": ["The remaining notes are on the crystal's structure and ground state.", "The crystal's relaxation moved far from the starting structure."]}, "run_times": {"this_property": ["r²SCAN+rVV10 single point with band energies, 2 runs (10 atoms, 3×3×3 k-mesh): 7 s (bands at 1 k-point) and 14 s (bands at 30 k-points) on 4 vCPUs (Intel Xeon).", "r²SCAN+rVV10 single point with band energies, 4 runs (10 atoms, 3×3×3 k-mesh): from 20 s (bands at 262 k-points) to 28 s (bands at 320 k-points) on 16 vCPUs, summing to 94 s.", "BoltzTraP2, band interpolation and Boltzmann transport (10 atoms, 3 bands, 484 irreducible k-points): 3 s on 4 vCPUs (AMD EPYC).", "Together these used 27 vCPU-minutes."]}}